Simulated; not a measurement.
{"formula": "SnSe2", "space_group": "P-3m1", "property": "point defect", "of": {"defect": "Al on Sn's site"}, "method": {"name": "r²SCAN+rVV10 supercell at one k-point, searched from several starting structures in PBEsol, corrected for its size, and set against HSE06's band edges", "program": "VASP 6.6.1, with our DFT code for the band edges and the permittivity, and pydefect 0.10.1 for the correction", "known_error": "Twenty-four acceptors' levels were 0.26 eV from measured ones on average, and mostly too deep, and localised holes were up to 0.8 eV too deep; formation energies were 0.5 eV off for Schottky and Frenkel pairs, nearly all in halides, and a like calculation of neutral oxygen vacancies was 0.8 eV off."}, "notes": ["Charges from +1 to −1 were calculated, in a supercell of 54 atoms whose images lie 11.5 Å apart. There, at one mean-value k-point, away from Γ, VASP relaxed eight defect structures with PBEsol, and then, with r²SCAN+rVV10, the best at each charge that the defect held. A relaxation stops, often at its first step in the second functional, once it is predicted to gain under 4 meV more in the first or 8 meV in the second, and that gain is counted. One that runs out of steps may have up to 50 meV left. The size correction (after Kumagai and Oba) uses a static permittivity of 8 to 21 by axis."], "caution": "Some of these results are doubtful; see the notes after them.", "values": {"host_band_gap_eV": 1.3, "stable_charges": [1, 0, -1], "transition_levels": [{"charges": "+1/0", "above_valence_band_eV": null, "below_conduction_band_eV": null}, {"charges": "0/-1", "above_valence_band_eV": 0.38, "below_conduction_band_eV": 0.92, "kind": "hole localised at the defect"}], "formation_energy_with_fermi_level_at_valence_band_top_eV": {"+1": 0.52, "0": 0.9, "-1": 1.28}, "formation_energy_with_fermi_level_in_mid_gap_eV": 0.63, "growth_for_these_energies": {"favours_the_defect": "most", "chemical_potentials_from_elements_at_0_K_eV": {"Al": -2.48, "Sn": -1.33}, "in_equilibrium_with": ["elemental Se", "solid Al₂Se₃ from the Materials Project"]}, "unpaired_electrons": {"+1": 0, "0": 1, "-1": 0}}, "structure": {"cell": {"a": 3.825, "c": 6.232}, "sites": [["Sn", "1a", 0, 0, 0], ["Se", "2d", "1/3", "2/3", 0.2529]], "relaxed_in": "r²SCAN+rVV10", "starting_structure": "a measured one from the Crystallography Open Database"}, "ground_state": {"method": "r²SCAN+rVV10", "program": "our DFT code", "energy_above_hull_meV_per_atom": 0, "magnetic_order": "none"}, "notes_on_the_results": {"notes": ["Aligned by the mean electrostatic potential, HSE06's valence-band top lies 0.24 eV below r²SCAN+rVV10's, and its conduction-band bottom 0.16 eV above r²SCAN+rVV10's, whose gap is 0.90 eV with the supercell's settings. These values leave out spin–orbit coupling, which narrows the ground state's gap by 0.03 eV. Unless it is said below, a deep level stays put while those edges move, so its depth changes by that edge's shift.", "The level (+1/0) isn't settled, since if the localised hole comes out too deep, it comes out too near the valence band. The crossing (+1/−1) doesn't depend on that, and lies 0.38 eV above the valence-band top. At the level (0/−1) the hole is localised on a single Se (one with 1 Al and 2 Sn neighbours). Its energy is taken from the orbital that it empties, in the distorted cell with that orbital filled, since r²SCAN would spread it out, and moves with the valence-band top from r²SCAN to HSE06. In our tests holes that spread this far over their neighbours came out 0.2 to 0.3 eV too deep in a cell of the usual size.", "At a charge of −1, it has 6 Se at 2.59 to 2.63 Å, where Sn had 6 Se at 2.71 Å. At a charge of +1, it has 6 Se at 2.51 to 2.63 Å, where Sn had 6 Se at 2.71 Å, and 2 Se atoms have moved 0.7 to 0.8 Å off their sites. At a charge of 0 the defect has the localised hole. 50% of its orbital is on one Se, with 13% in all on two more Se nearby. The first Se's bond to Al, of 2.63 Å, lengthens by 0.61 Å, and its 2 bonds to Sn, of 2.69 Å, lengthen by 0.01 Å. The Se moves 0.38 Å relative to those neighbours.", "The following capture's numbers are only for information, and aren't settled, since the carrier is loosely trapped, and in GaN such a one's emission came out 0.8 eV too low. At a charge of 0 the defect can capture an electron from the conduction-band bottom, which frees 0.92 eV. The atoms then move, by 3.9 amu^½ Å in mass-weighted distance, and give 0.39 eV to phonons, so the emission peaks at 0.53 eV. Of that relaxation, 0.09 eV is the correction for the cell's size, mostly for the ions' polarisation beyond it. The motion and its forces are only those within the cell. By the forces that set off that motion, the phonons' mean energy is 19 meV, and so the Huang–Rhys factor is 21. That makes the band 0.20 eV wide at half its height in the cold, and 0.34 eV at 300 K. The two states' parabolas cross 0.18 eV up, which is the classical barrier to capture without light. Any error in HSE06's gap passes into these energies.", "These numbers aren't settled, and are only for information. Counted from the valence-band top, the runs put the level (+1/0) at 0.38 eV.", "With the Fermi level less than 0.02 eV below the conduction-band bottom its energy is below zero, so it would form until it had pushed the Fermi level back.", "The charge 0 is stable by only 0.01 eV, which is within this method's error, so it may not be stable at all. This Al has no valence electron left to give once the defect's charge is −1, so at +1 the further holes are on the host's atoms, some of which may have formed a new bond. Only the nearest neighbours are listed, so longer bonds may be left out.", "The remaining notes are on the crystal's structure and ground state.", "At its size, the gap in r²SCAN+rVV10 is typically 20 to 40% too narrow, by our tests, and can be under half the real one."]}, "run_times": {"this_property": ["Our DFT code, r²SCAN single point, 2 runs (3 atoms): 4 s (144 k-points) and 5 s (576 k-points) on 4 vCPUs (AMD EPYC).", "Our DFT code, r²SCAN single point with band energies, 4 runs (3 atoms): from 4 s (320 k-points, bands at 36 k-points) to 6 s (320 k-points, bands at 192 k-points) on 4 vCPUs (AMD EPYC), summing to 19 s.", "Our DFT code, HSE06 single point with band energies (3 atoms, 240 k-points, bands at 5 k-points): 42 s on 16 vCPUs (AMD EPYC).", "Our DFT code, r²SCAN DFPT Γ-point phonons, permittivity and Born charges with their ground state (3 atoms, 320 k-points, 320-point k-mesh for the density and further k-points of its own for the field's response): 48 s on 4 vCPUs (AMD EPYC).", "pydefect, finite-size charge corrections, 13 runs: 2 to 3 s each on 4 vCPUs (AMD EPYC), summing to 32 s.", "Its runs, timed or not, include those on the perfect crystal, and any on an element, but not those behind its hull of competing phases."]}}